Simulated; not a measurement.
{"property": "formation energy and charge levels of a defect in a 2D semiconductor or insulator", "host": "monolayer WSe₂ (2H) under 2% biaxial compression", "formula": "WSe2", "defect": "Nb on a site of W", "symbol": "Nb_W", "series": ["Atoms on a site of W, in monolayer WSe₂ under 2% biaxial compression, with what is put in changing", "Nb_W in monolayer WSe₂, with the biaxial strain changing"], "method": "Plane-wave PAW DFT in our DFT code, on a free-standing monolayer that repeats only in its plane, with no symmetry and no vibrations. r²SCAN+rVV10 made 54 rough relaxations in a cell of 48 sites at one k-point, from different sites, remade bonds, random moves and net spins, and from the lowest neutral shapes among 120 relaxations in the learned potential PET-MAD and in another. r²SCAN+rVV10 relaxed the lowest few at each charge in the main cell of 108 sites at Γ, and HSE06, which has no dispersion here, relaxed the lowest few of those, and each charge's shape at the next. r²SCAN+rVV10 also tried HSE06's lowest. rev-vdW-DF2 relaxed only r²SCAN+rVV10's lowest, or failing that HSE06's. Each of these three functionals has its own lattice, which is strained and held. Forces were brought under 0.025 eV/Å. The charges from −2 to +2 were tried. The screened hybrid is a single point on HSE06's structure. It is r²SCAN with a share of exact exchange that follows the sheet's calculated screening, from 7% at short range to 100% at long range. Spin–orbit coupling is only in the values that name it, which are single points with any moment along the normal. Each listed charge's lowest state in the main cell was tested by our DFT code's search for lower electronic states. A charged cell is corrected to a lone defect by our own form of the dielectric-slab correction (after Komsa and others, Phys. Rev. X 4, 031044), with r²SCAN+rVV10's static polarisabilities and the far atoms' potentials.", "lab_check_and_known_error": "This kind missed its lab check for levels, sites and ionisation energies, and passed it for the type of doping. The levels were measured by tunnelling in Mo and W dichalcogenides on substrates, while these sheets are free, and are themselves uncertain by 0.1 to 0.35 eV. With spin–orbit shifts added, HSE06's one-electron levels missed 21 measured depths by 0.30 eV on average (14% of the gap, against a mark of 10%), mostly by being shallower, and ordered 87% of clearly different pairs rightly. Its charge transition levels missed 12 by 0.29 eV (15%), the screened hybrid's by 0.27 (14%), and both ordered only 55% rightly. HSE06 had the measured type of doping in 24 of 26 cases, and the site, shape or spin in 10 of 14, some of them measured on thicker crystals, and two hosts' ionisation energies missed by 3% on average. Before doubtful measurements were set aside those were 25 of 29, 10 of 15 and, for three hosts, 6%. No formation energy was checked against a measurement. In r²SCAN+rVV10, and mostly in Mo and W dichalcogenides, a cell about twice as large moved formation energies and levels by 0.02 eV on average (under 1% of the mean energy or gap), though a shallow carrier's can move by 0.2. In that functional VASP repeated 49 formation energies to 0.02 eV on average (0.7% of their mean size), and 99 levels to under 0.01 eV (0.3% of the gap). In 59 cases from across this kind, a search with three times the starts found an HSE06 state that was over 0.1 eV lower (4% of a typical gap) at 10 of 195 charges, by up to 0.85 eV, though at none in a Mo or W dichalcogenide.", "definitions": "A defect counts as named while its guests stay near their sites and no other atom leaves its own by most of a bond. Other defects of the same atoms, such as swaps, weren't searched in full. Charge transition levels are thermodynamic, between the lowest shapes and spins found at each charge, and include the weakly screened energy of charging a sheet in vacuum. Of the band gaps, only the screened hybrid's and G₀W₀'s have that energy too, so a level just beyond another method's edge (a negative depth) can be inside a free sheet's gap. The screened hybrid's depths can be a few tenths of an eV too large, as its gap is mostly wider than G₀W₀'s and lacks spin–orbit coupling. A substrate or a dielectric would narrow the gap, and make donors and acceptors shallower. A carrier spreads over the cell if its mean weight on the outer half of the atoms is over 60% of that on all. A charge that is only such a carrier isn't counted, and a method that doesn't hold a charge has no value for its levels. A defect that is positive at mid-gap acts as a donor, and one that is negative as an acceptor, while a neutral one may still be a deep trap. There two charges are given where a level lies within 0.1 eV, and a neutral defect's spread carrier counts as given up. The screening length is 2π times the in-plane polarisability. One-electron levels are Kohn–Sham eigenvalues above that method's valence band, aligned by the far atoms with no charge correction. They're among the ten bands on either side of the last filled one, less those that spread over the cell. Without spin or spin–orbit coupling each holds two electrons. HSE06's solid reservoirs have r²SCAN+rVV10's cells, which are scaled to its own minimum unless they hold layers, chains or molecules. In a limit that is rich in one of the host's elements, the monolayer sets the other's, and no further compound is considered. A method in which the monolayer is unstable against its elements has no such limits. Heights count from the bent sheet, and nearest atoms are in Å from the defect's middle, with z along the normal. Moments are Hirshfeld's. A small v is a vacancy.", "notes": ["At the charge +2, HSE06 didn't hold a further hole at the defect.", "At the charge +1, HSE06 didn't hold a further hole at the defect.", "At the charge -2, r²SCAN+rVV10 didn't hold a further electron at the defect."], "host_values": {"lattice_constants_Å": {"HSE06": [3.221], "r²SCAN+rVV10": [3.233], "rev-vdW-DF2": [3.238]}, "bonds_in_HSE06_Å": {"W–Se": [2.51]}, "band_gap_eV": {"HSE06": 2.15, "screened hybrid": 2.67, "r²SCAN+rVV10": 1.77, "rev-vdW-DF2": 1.55, "r²SCAN+rVV10 with spin–orbit coupling": 1.42}, "valence_band_from_the_vacuum_eV": {"HSE06": -5.4, "screened hybrid": -5.7, "r²SCAN+rVV10": -5.26, "rev-vdW-DF2": -5.24, "r²SCAN+rVV10 with spin–orbit coupling": -5.03}, "static_screening_length_in_r²SCAN+rVV10_Å": 43.5, "formation_energy_eV_per_formula_unit": {"HSE06": -1.9, "r²SCAN+rVV10": -1.58, "rev-vdW-DF2": -1.44}}, "formation_energy_when_neutral_eV": {"caution": "Some of these results are doubtful; see the notes after them.", "from bcc Nb and bcc W": {"HSE06": -0.73, "r²SCAN+rVV10": -0.82, "rev-vdW-DF2": -0.69}, "on the two limits": "They are lower bounds, since a guest's own compounds with the host's elements may form first, which can raise them by several eV.", "W-rich, with Nb from bcc Nb": {"HSE06": -0.73, "r²SCAN+rVV10": -0.82, "rev-vdW-DF2": -0.69}, "Se-rich, with Nb from bcc Nb": {"HSE06": -2.63, "r²SCAN+rVV10": -2.4, "rev-vdW-DF2": -2.13}, "notes_on_the_results": {"caution": ["The defect overlaps its images, so this value depends on the cell's size. In r²SCAN+rVV10 it moves by +0.15 eV from Γ to the zone's boundary. In r²SCAN+rVV10 and rev-vdW-DF2 a carrier spreads over the cell, unlike in HSE06."]}}, "charge_with_the_Fermi_level_at_mid_gap": {"HSE06": "-1", "screened hybrid": "-1", "r²SCAN+rVV10": "-1", "rev-vdW-DF2": "-1"}, "charges_stable_within_the_gap": {"HSE06": [0, -1], "screened hybrid": [0, -1]}, "charge_transition_levels": [{"transition": "(0/-1)", "caution": "Some of these results are doubtful; see the notes after them.", "from_the_vacuum_eV": {"HSE06": -4.89, "screened hybrid": -4.88, "r²SCAN+rVV10": -4.82, "rev-vdW-DF2": -4.8, "r²SCAN+rVV10 with spin–orbit coupling": -4.62}, "above_the_valence_band_eV": {"HSE06": 0.51, "screened hybrid": 0.81, "r²SCAN+rVV10": 0.45, "rev-vdW-DF2": 0.43, "r²SCAN+rVV10 with spin–orbit coupling": 0.41}, "below_the_conduction_band_eV": {"HSE06": 1.64, "screened hybrid": 1.85, "r²SCAN+rVV10": 1.32, "rev-vdW-DF2": 1.11, "r²SCAN+rVV10 with spin–orbit coupling": 1.01}, "notes_on_the_results": {"caution": ["The defect overlaps its images, so this value depends on the cell's size. In r²SCAN+rVV10 it moves by -0.15 eV from Γ to the zone's boundary. In r²SCAN+rVV10, rev-vdW-DF2 and r²SCAN+rVV10 with spin–orbit coupling a carrier spreads over the cell, unlike in HSE06."]}}], "agreement_of_the_methods": "HSE06, r²SCAN+rVV10 and rev-vdW-DF2 agree on the sign of the formation energy from the elements, and span 0.13 eV, or 16% of the largest. HSE06, screened hybrid, r²SCAN+rVV10 and rev-vdW-DF2 agree on its charge at mid-gap. From the vacuum, the 4 functionals' (0/-1) levels span 0.09 eV, or 4% of HSE06's gap.", "states": [{"charge": 0, "method": "HSE06", "net_spin_μB": 1, "structure": "One Nb lies on a site of W, with 6 Se at 2.55 Å and 6 W at 3.21 (×2), 3.24 (×2) and 3.27 (×2) Å.", "largest_moments_μB": ["W 0.10", "W 0.09", "Nb 0.07"], "Bader_charges_e": ["Nb +1.47"], "one_electron_levels_in_the_gap_eV": {"HSE06": ["0.29: down, empty, 64% on W, 30% on Se, 7% on Nb"], "r²SCAN+rVV10 with spin–orbit coupling": []}, "nearest_atoms": ["Nb 0.00 0.00 0.00", "Se 0.00 1.88 1.71", "Se 0.00 1.88 -1.71", "Se -1.64 -0.97 1.70", "Se -1.64 -0.97 -1.70", "Se 1.64 -0.97 1.70", "Se 1.64 -0.97 -1.70", "W 1.61 2.77 0.00", "W -1.61 2.78 0.00", "W 3.23 -0.01 0.00", "W -3.24 -0.02 0.00", "W 1.65 -2.83 0.00", "W -1.65 -2.83 0.00"]}, {"charge": -1, "method": "HSE06", "net_spin_μB": 0, "structure": "One Nb lies on a site of W, with 6 Se at 2.55 Å and 6 W at 3.24 Å.", "Bader_charges_e": ["Nb +1.46"], "one_electron_levels_in_the_gap_eV": {"HSE06": [], "r²SCAN+rVV10 with spin–orbit coupling": []}, "charge_correction_eV": 0.78, "nearest_atoms": ["Nb 0.00 0.00 0.00", "Se -1.64 -0.95 -1.70", "Se 0.00 1.89 1.70", "Se 0.00 1.89 -1.70", "Se -1.64 -0.95 1.70", "Se 1.64 -0.95 1.70", "Se 1.64 -0.95 -1.70", "W 1.61 2.80 0.00", "W -3.24 0.00 0.00", "W -1.62 -2.80 0.00", "W -1.61 2.80 0.00", "W 1.62 -2.80 0.00", "W 3.24 -0.01 0.00"]}], "run_times": ["r²SCAN+rVV10 single point in our DFT code (48 atoms): 22 s on 4 vCPUs (AMD EPYC).", "r²SCAN+rVV10 rough relaxations of the search, up to eight in turn, in our DFT code, 14 runs (48 atoms): 44 to 2,840 s each on 4 vCPUs (AMD EPYC, Intel Xeon).", "relaxations with a learned potential, and not DFT (48 atoms): 9 s on one shared H100.", "relaxations with the learned potential PET-MAD, and not DFT (48 atoms): 64 s on 16 vCPUs (Intel Xeon).", "r²SCAN+rVV10 single point in our DFT code, 4 runs (108 atoms): 83 to 159 s each on 16 vCPUs (Intel Xeon, Intel Xeon 6975P-C).", "r²SCAN+rVV10 relaxation in our DFT code, 8 runs (108 atoms): 59 to 615 s each on 16 vCPUs (AMD EPYC, AMD EPYC 9755, Intel Xeon).", "HSE06 single point in our DFT code (108 atoms): 206 s on 16 vCPUs (Intel Xeon).", "HSE06 relaxation in our DFT code, 3 runs (108 atoms): 279 to 600 s each on 16 vCPUs (AMD EPYC 9755, AMD EPYC 9R45, Intel Xeon).", "HSE06 relaxation in our DFT code, 2 runs (108 atoms): 17 to 21 s each on one H100.", "HSE06 search for a lower electronic state in our DFT code, 2 runs (108 atoms): 49 to 67 s each on one H100.", "r²SCAN+rVV10 search for a lower electronic state in our DFT code, 2 runs (108 atoms): 275 to 835 s each on 16 vCPUs (AMD EPYC 9R45, Intel Xeon).", "screened hybrid single point in our DFT code (108 atoms): 26 s on one H100.", "screened hybrid single point with a search for a lower electronic state in our DFT code, 2 runs (108 atoms): 57 to 123 s each on one H100.", "rev-vdW-DF2 single point in our DFT code (108 atoms): 39 s on 16 vCPUs (Intel Xeon).", "rev-vdW-DF2 relaxation with a search for a lower electronic state in our DFT code, 2 runs (108 atoms): 167 to 366 s each on 16 vCPUs (Intel Xeon).", "r²SCAN+rVV10 spin–orbit single point in our DFT code (108 atoms): 21 s on one H100.", "r²SCAN+rVV10 spin–orbit single point with a search for a lower electronic state in our DFT code, 2 runs (108 atoms): 20 to 40 s each on one H100."]}